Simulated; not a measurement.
{"title": "Ligand exchange on a hydrogen-ended face, on 4H-SiC(0001), with one H on each top Si atom: InMe₃ binds at Si–H and loses Me as CH₄", "sort": "ligand exchange on a hydrogen-ended face", "process": "Steps of this sort occur in a precursor's half-cycle of atomic layer deposition. These molecules and this surface are one of many combinations that were calculated for comparison, and need not be a working process.", "equation": "Si–H* + InMe₃ → Si–InMe₂* + CH₄", "notation": "A star marks what is bound to the surface. Me is methyl.", "surface": "4H-SiC(0001), with one H on each top Si atom", "molecules": ["InMe₃, trimethylindium (TMIn)", "CH₄, methane"], "series": [{"series": "on several surfaces: InMe₃ binds at X–H and loses Me as CH₄", "what_changes": "the surface", "here": "4H-SiC(0001), with one H on each top Si atom"}, {"series": "on 4H-SiC(0001), with one H on each top Si atom: MMe₃ binds at Si–H and loses Me as CH₄", "what_changes": "the central atom M", "here": "In"}], "method": {"slab": "The slab was cut from the bulk crystal, with 4 bilayers and an H-capped back. The lowest bilayer and its H are held. The cell has r²SCAN+rVV10's own lattice constants. It ends on a hexagonally stacked bilayer, which is one of this polytype's two sorts of terrace. For this record DFT relaxed all but the 36 held atoms of the slab's 120 (Si₄₈C₄₈H₂₄), in a periodic cell of 10.65 by 10.65 Å at 120° (0.98 nm²) that is 27.5 Å high. Any DFT that went into making the slab beforehand, as for its lattice constants, was done in our DFT code, another plane-wave PAW code.", "dft": "Plane-wave PAW DFT in VASP 6.6.1, with a cutoff of 500 eV, the Γ point alone, Gaussian smearing of 0.01 eV and a dipole correction. Each gas is one molecule in a box, at the same cutoff. The PAW datasets are VASP's C_GW_new, H_GW, In_d and Si, whose projectors are applied in real space on slabs. Structures were converged on r²SCAN+rVV10's own forces, to 0.03 eV/Å unless a doubt says otherwise, by our optimiser, in which a learned potential only chooses the next point. Each energy is then a single point from a fresh start, with its total moment held at a whole number. Where a closed shell on a slab had orbitals that polarise easily, or a narrow gap, a start with opposed moments was tried too, and a triplet if that won, if the gap was narrow or, in r²SCAN+rVV10, if one atom had filled and empty levels close together. A molecule with a small gap was tried at other total moments. Other methods began from r²SCAN+rVV10's moments, and on a slab kept an open shell's total. The lowest state is given, and that search can miss a lower one. The values in HSE06-D3(BJ), rev-vdW-DF2 and RPBE are such single points on r²SCAN+rVV10's structures, and not those methods' own minima or saddles. RPBE has no dispersion term, so can put a state that dispersion binds, as it does a large adsorbed molecule, far too high. Short launches in RPBE start each run, seed its spins, and print the charges of r²SCAN+rVV10's orbitals, which they then hold still. Their energies and forces, of which VASP can warn, aren't used.", "search": "Paths were searched with the potential PET-MAD (PET-MAD-S 1.6, learned from r²SCAN without spin), with D3(BJ) added. From 2 choices of reacting atoms it relaxed 216 poses with the bonds half made, tried to climb from 28 of them to saddles, and drove the bonds from 20 other starts, and found 20 paths, repeats included. A second learned potential made 134 further searches for saddles and relaxed 200 poses of the adsorbed gas. 5 of the lowest paths were then tried in DFT. The record gives one that runs downhill from the gas if there is one, and otherwise the lowest, preferring those without side reactions. Each saddle has a negative curvature in DFT, and was followed down on both sides. A lower path, or another reaction altogether, may exist. Any barrier between the gas and the path's start wasn't searched for in DFT.", "clusters": "A value “on a cluster” is the slab's in HSE06-D3(BJ), plus the named method's less HSE06-D3(BJ)'s on C6H19InSi, which is cut from each structure around the reacting atoms, with H on its 9 cut bonds. A gas is its own cluster. Those runs are PySCF's, all-electron and scalar-relativistic (X2C), with density fitting and no counterpoise correction. The functionals are in x2c-TZVPPall with added diffuse functions, and the VV10 and rVV10 terms are evaluated on densities that were converged without them. CCSD(T) is on restricted Hartree–Fock orbitals in x2c-TZVPPall, with a frozen core, and without the empty natural orbitals that MP2 and HSE06 hardly fill. MP2 adds those orbitals and the step to x2c-QZVPPall with diffuse functions, without extrapolating. Whatever the cluster leaves out, such as most of a molecule's binding by dispersion, stays the hybrid's. As a test of the cut, the change from r²SCAN+rVV10 to HSE06-D3(BJ) in the barrier differs by 0.02 eV between cluster and slab, or 1% of that value. In six other cases, ωB97M-V's values on a cluster lay a mean 0.07 eV (6%) from its values on the whole slab in our DFT code, mostly binding more, and 0.19 eV (25%) for one adsorption.", "zero_point_terms": "They are harmonic, from the vibrations of 18 atoms at and around the reacting bonds, with all the others held. Each is for r²SCAN+rVV10's own states, and needn't suit a method whose value is between others. DFT's are from central differences of 0.03 Å, which soften the turning of an X–H, so that a free H₂'s or HF's reads up to about 200i cm⁻¹. "}, "known_errors": ["This sort of step hasn't been checked against measurements. Where 17 of our saddles' energies from the gas were set against experiments, mostly for small molecules on silicon and metals, r²SCAN+rVV10 was off by 0.38 eV on average (70% of their mean size), and too low in 16. On the same structures the error was 0.30 eV (55%) in rev-vdW-DF2, 0.28 eV (51%) in RPBE. These checks, and any counts of repeated searches, are from calculations in our DFT code, another code. On our DFT code's structures for 81 cases, VASP's barriers and energies differed from that code's by a mean 0.016 eV in r²SCAN+rVV10 (1.4% of their mean size), by 0.009 eV or less in HSE06-D3(BJ) and RPBE (under 1%), and by 0.031 eV in rev-vdW-DF2 (3%). In the 38 quickest of 64 cases that were repeated whole, r²SCAN+rVV10's values differed by a median 0.013 eV (1%). But three of those searches ended with another path or site, and had values up to fourfold, or 1.5 eV, apart.", "In 97 random steps of this kind, searched with one potential, a second search with twice the tries found a path more than 0.1 eV lower, or one with no barrier, in 16, where barriers averaged 0.9 eV. Three slower ones hadn't ended, and neither search can find a mechanism that wasn't among its routes.", "In our DFT code, a finer k-mesh moved barriers and reaction energies by under 0.01 eV on average (under 1%), and by 0.17 eV at most.", "Energies are electronic ones, extrapolated to no smearing, with no zero-point, thermal or entropy terms and no spin–orbit coupling. They hold for this slab and coverage, and the slab's size wasn't varied for this case."], "reacting_bonds": {"site_and_mechanism": "at a SiH bonded to three C, with that group's own hydrogen", "bonds_to_form": ["H119–C126", "In121–Si95"], "bonds_to_break": ["Si95–H119", "In121–C126"]}, "outcome": "One saddle was found on the path.", "values": [{"quantity": "barrier", "definition": "The energy of the saddle less that of the path's start.", "eV": {"r²SCAN+rVV10": 1.69, "CCSD(T) on a cluster": 1.96, "HSE06-D3(BJ)": 1.73, "rev-vdW-DF2": 1.61, "RPBE": 1.98, "ωB97M-V on a cluster": 2.02}, "agreement": "The slab's 3 methods with dispersion span 0.12 eV, or 7% of r²SCAN+rVV10's value.", "zero_point_term_to_add_eV": {"r²SCAN+rVV10": -0.04}}, {"quantity": "saddle's energy from the gas", "definition": "The energy of the saddle less that of the reactants apart. It's negative where the saddle lies below the gas's level.", "eV": {"r²SCAN+rVV10": 1.27, "CCSD(T) on a cluster": 1.41, "HSE06-D3(BJ)": 1.15, "rev-vdW-DF2": 1.21, "RPBE": 2.19, "ωB97M-V on a cluster": 1.46}, "agreement": "The slab's 3 methods with dispersion agree on the sign, and span 0.12 eV, or 9% of r²SCAN+rVV10's value. RPBE, without dispersion, has the same sign as r²SCAN+rVV10.", "zero_point_term_to_add_eV": {"r²SCAN+rVV10": -0.01}}, {"quantity": "reverse barrier", "definition": "The energy of the saddle less that of the path's end.", "eV": {"r²SCAN+rVV10": 2.35, "CCSD(T) on a cluster": 2.61, "HSE06-D3(BJ)": 2.45, "rev-vdW-DF2": 2.26, "RPBE": 2.5, "ωB97M-V on a cluster": 2.64}, "agreement": "The slab's 3 methods with dispersion span 0.19 eV, or 8% of r²SCAN+rVV10's value.", "zero_point_term_to_add_eV": {"r²SCAN+rVV10": -0.09}}, {"quantity": "largest rise", "definition": "Each method's own largest rise from one state to a later one, between the reactants and the products, among the states that it calculated. In r²SCAN+rVV10 it's from the path's start to the saddle.", "eV": {"r²SCAN+rVV10": 1.69, "CCSD(T) on a cluster": 1.96, "HSE06-D3(BJ)": 1.73, "rev-vdW-DF2": 1.61, "RPBE": 2.19, "ωB97M-V on a cluster": 2.02}, "agreement": "The slab's 3 methods with dispersion span 0.12 eV, or 7% of r²SCAN+rVV10's value.", "zero_point_term_to_add_eV": {"r²SCAN+rVV10": -0.04}}, {"quantity": "adsorption energy", "definition": "The energy of the path's start less that of the reactants apart. It's negative where the gas binds, before it reacts. Only places near the reacting sites were searched.", "eV": {"r²SCAN+rVV10": -0.42, "CCSD(T) on a cluster": -0.55, "HSE06-D3(BJ)": -0.59, "rev-vdW-DF2": -0.4, "RPBE": 0.22, "ωB97M-V on a cluster": -0.56}, "agreement": "The slab's 3 methods with dispersion agree on the sign, and span 0.19 eV, or 45% of r²SCAN+rVV10's value. RPBE, without dispersion, has the opposite sign to r²SCAN+rVV10.", "zero_point_term_to_add_eV": {"r²SCAN+rVV10": 0.04}}, {"quantity": "reaction energy", "definition": "The energy of the products apart less that of the reactants apart. It's negative where the step releases energy. The surface after was relaxed from this path's end, and may not be in its lowest form.", "eV": {"r²SCAN+rVV10": -0.92, "CCSD(T) on a cluster": -1.03, "HSE06-D3(BJ)": -1.14, "rev-vdW-DF2": -0.91, "RPBE": -0.41, "ωB97M-V on a cluster": -1.01}, "agreement": "The slab's 3 methods with dispersion agree on the sign, and span 0.23 eV, or 25% of r²SCAN+rVV10's value. RPBE, without dispersion, has the same sign as r²SCAN+rVV10.", "zero_point_term_to_add_eV": {"r²SCAN+rVV10": 0.08}}, {"quantity": "reaction energy before anything leaves", "definition": "The energy of the path's end less that of the reactants apart.", "eV": {"r²SCAN+rVV10": -1.08, "CCSD(T) on a cluster": -1.2, "HSE06-D3(BJ)": -1.31, "rev-vdW-DF2": -1.05, "RPBE": -0.31, "ωB97M-V on a cluster": -1.18}, "agreement": "The slab's 3 methods with dispersion agree on the sign, and span 0.26 eV, or 24% of r²SCAN+rVV10's value. RPBE, without dispersion, has the same sign as r²SCAN+rVV10.", "zero_point_term_to_add_eV": {"r²SCAN+rVV10": 0.09}}, {"quantity": "desorption energy of what leaves", "definition": "The energy of the products apart less that of the path's end. It includes the surface's relaxation afterwards, and no barrier to it was searched for.", "eV": {"r²SCAN+rVV10": 0.16, "CCSD(T) on a cluster": 0.17, "HSE06-D3(BJ)": 0.17, "rev-vdW-DF2": 0.14, "RPBE": -0.1, "ωB97M-V on a cluster": 0.17}, "agreement": "The slab's 3 methods with dispersion agree on the sign, and span 0.03 eV, or 19% of r²SCAN+rVV10's value. RPBE, without dispersion, has the opposite sign to r²SCAN+rVV10.", "zero_point_term_to_add_eV": {"r²SCAN+rVV10": -0.01}}], "rate_constants": {"about": "log₁₀ of rates in s⁻¹ over one saddle at one site, by harmonic transition-state theory. Each takes its method's energies, and r²SCAN+rVV10's quantum vibrations of the atoms that the zero-point terms cover, with those under 50 cm⁻¹ raised to that. The spread is that of the methods with dispersion. It isn't the whole error, since tunnelling, other paths, anharmonic motion and the other atoms' entropy are left out. None is given where a barrier is too low for the theory, or from a molecule that the method binds by under 3kT. They haven't been checked against measurements, and aren't rates of growth or etching.", "tables": [{"of": "From the gas over the saddle. It's for a free site and an ideal gas at 1 Torr, and holds while adsorbed molecules mostly desorb again. None is given where they would mostly fill the site.", "rates": [{"celsius": 100, "log10_per_second": {"r²SCAN+rVV10": -17.7, "CCSD(T) on a cluster": -19.6, "HSE06-D3(BJ)": -16.1, "rev-vdW-DF2": -17.0, "RPBE": -30.2, "ωB97M-V on a cluster": -20.4}, "spread_in_decades": 4.3}, {"celsius": 200, "log10_per_second": {"r²SCAN+rVV10": -14.0, "CCSD(T) on a cluster": -15.5, "HSE06-D3(BJ)": -12.7, "rev-vdW-DF2": -13.4, "RPBE": -23.9, "ωB97M-V on a cluster": -16.1}, "spread_in_decades": 3.4}, {"celsius": 300, "log10_per_second": {"r²SCAN+rVV10": -11.6, "CCSD(T) on a cluster": -12.8, "HSE06-D3(BJ)": -10.5, "rev-vdW-DF2": -11.1, "RPBE": -19.7, "ωB97M-V on a cluster": -13.3}, "spread_in_decades": 2.8}, {"celsius": 400, "log10_per_second": {"r²SCAN+rVV10": -9.8, "CCSD(T) on a cluster": -10.9, "HSE06-D3(BJ)": -8.9, "rev-vdW-DF2": -9.4, "RPBE": -16.7, "ωB97M-V on a cluster": -11.3}, "spread_in_decades": 2.4}]}, {"of": "From the path's start over the saddle. The molecule can desorb instead, so this doesn't rank gases by how readily they react.", "rates": [{"celsius": 100, "log10_per_second": {"r²SCAN+rVV10": -10.0, "CCSD(T) on a cluster": -13.7, "HSE06-D3(BJ)": -10.6, "rev-vdW-DF2": -9.0, "RPBE": null, "ωB97M-V on a cluster": -14.4}, "spread_in_decades": 5.4}, {"celsius": 200, "log10_per_second": {"r²SCAN+rVV10": -5.2, "CCSD(T) on a cluster": -8.2, "HSE06-D3(BJ)": -5.7, "rev-vdW-DF2": -4.5, "RPBE": null, "ωB97M-V on a cluster": -8.8}, "spread_in_decades": 4.3}, {"celsius": 300, "log10_per_second": {"r²SCAN+rVV10": -2.2, "CCSD(T) on a cluster": -4.6, "HSE06-D3(BJ)": -2.6, "rev-vdW-DF2": -1.5, "RPBE": null, "ωB97M-V on a cluster": -5.1}, "spread_in_decades": 3.6}, {"celsius": 400, "log10_per_second": {"r²SCAN+rVV10": 0.0, "CCSD(T) on a cluster": -2.1, "HSE06-D3(BJ)": -0.4, "rev-vdW-DF2": 0.5, "RPBE": null, "ωB97M-V on a cluster": -2.5}, "spread_in_decades": 3.0}]}, {"of": "Backwards from the path's end over the saddle. The molecule can desorb instead, so this doesn't rank gases by how readily they react.", "rates": [{"celsius": 100, "log10_per_second": {"r²SCAN+rVV10": -20.5, "CCSD(T) on a cluster": -24.1, "HSE06-D3(BJ)": -21.9, "rev-vdW-DF2": -19.3, "RPBE": null, "ωB97M-V on a cluster": -24.4}, "spread_in_decades": 5.1}, {"celsius": 200, "log10_per_second": {"r²SCAN+rVV10": -14.2, "CCSD(T) on a cluster": -17.0, "HSE06-D3(BJ)": -15.3, "rev-vdW-DF2": -13.3, "RPBE": null, "ωB97M-V on a cluster": -17.3}, "spread_in_decades": 4.0}, {"celsius": 300, "log10_per_second": {"r²SCAN+rVV10": -10.1, "CCSD(T) on a cluster": -12.4, "HSE06-D3(BJ)": -11.0, "rev-vdW-DF2": null, "RPBE": null, "ωB97M-V on a cluster": -12.7}}]}]}, "notes": ["A separate search over sites and conformers found no product of this equation alone that lies more than 0.05 eV below this path's.", "HSE06-D3(BJ)'s exact exchange is on VASP's coarser grid (PRECFOCK = Fast). "], "states": {"about": "All of these are r²SCAN+rVV10's, unless a key names another method. An atom's number is its place in the cell, and a bonded neighbour is any atom within about 1.3 times the sum of the covalent radii, which at a saddle can be a mere contact. Energies count from the surface before the step, with any arriving gas far away. An imaginary wavenumber is from DFT's curvature along a direction that the optimiser's model gave, so its size is roughly a lower limit. Stiff vibrations are the harmonic ones above 1300 cm⁻¹, of the atoms around the reacting bonds alone. A slab's gap and edges are those of the whole thin slab at its k-points, surface states and underside included, so they aren't the material's own. Where a molecule has no bound empty level, its LUMO is a state of its box. The dipole is the whole cell's, and is positive where its positive end is on top. Bader's charges are from VASP's smooth valence density, in basins that critic2 found, and in tests lay up to 0.23 e from those of our DFT code (about 6% of Si's, and 10% of H's). ", "in_order": [{"state": "the surface before the step", "is": "a minimum", "lengths_Å": {"Si95–H119": 1.49}, "stiff_vibrations_per_cm": [2177], "bonded_neighbours_Å": {"Si95": "H119 1.49, C80 1.88, C83 1.88, C79 1.88", "H119": "Si95 1.49"}, "bader_charges_e": {"Si95": 2.73, "H119": -0.65}, "gap_eV": {"r²SCAN+rVV10": 2.84, "HSE06-D3(BJ)": 3.44}, "band_edges_from_the_vacuum_eV": {"r²SCAN+rVV10": {"highest_filled": -6.13, "lowest_empty": -3.29}, "HSE06-D3(BJ)": {"highest_filled": -6.51, "lowest_empty": -3.07}}, "dipole_e_Å": -1.04}, {"state": "the arriving gas", "is": "a molecule of InC₃H₉", "lengths_Å": {"In121–C126": 2.17}, "bonded_neighbours_Å": {"In121": "C122 2.17, C126 2.17, C130 2.17", "C126": "H127 1.09, H128 1.09, H129 1.09, In121 2.17"}, "bader_charges_e": {"In121": 1.19, "C126": -0.28}, "homo_lumo_gap_eV": {"r²SCAN+rVV10": 4.72, "HSE06-D3(BJ)": 5.37}}, {"state": "the path's start", "is": "a minimum", "energy_eV": -0.42, "lengths_Å": {"H119–C126": 3.54, "In121–Si95": 4.03, "Si95–H119": 1.5, "In121–C126": 2.17}, "bonded_neighbours_Å": {"Si95": "H119 1.50, C83 1.87, C79 1.87, C80 1.87", "H119": "Si95 1.50", "In121": "C130 2.17, C122 2.17, C126 2.17", "C126": "H127 1.09, H129 1.09, H128 1.09, In121 2.17"}, "bader_charges_e": {"Si95": 2.73, "H119": -0.67, "In121": 1.19, "C126": -0.35, "sum over the atoms from the gas": -0.02}, "gap_eV": {"r²SCAN+rVV10": 2.56, "HSE06-D3(BJ)": 3.3}, "dipole_e_Å": -1.11}, {"state": "the saddle", "is": "a saddle", "energy_eV": 1.27, "lengths_Å": {"H119–C126": 1.61, "In121–Si95": 3.22, "Si95–H119": 1.98, "In121–C126": 2.37}, "angles_deg": {"Si95–H119–C126": 166, "In121–C126–H119": 54, "H119–Si95–In121": 35, "C126–In121–Si95": 78}, "imaginary_wavenumber_per_cm": 1355, "bonded_neighbours_Å": {"Si95": "C79 1.91, C80 1.91, C83 1.92, In121 3.22", "H119": "In121 1.94", "In121": "H119 1.94, C122 2.15, C130 2.15, C126 2.37, Si95 3.22", "C126": "H129 1.09, H127 1.09, H128 1.10, In121 2.37"}, "bader_charges_e": {"Si95": 1.94, "H119": -0.06, "In121": 1.19, "C126": -0.37}, "gap_eV": {"r²SCAN+rVV10": 2.27, "HSE06-D3(BJ)": 2.79}, "dipole_e_Å": -0.76}, {"state": "the path's end", "is": "a minimum", "energy_eV": -1.08, "lengths_Å": {"H119–C126": 1.09, "In121–Si95": 2.65, "Si95–H119": 4.58, "In121–C126": 3.54}, "bonded_neighbours_Å": {"Si95": "C83 1.90, C79 1.90, C80 1.91, In121 2.65", "H119": "C126 1.09", "In121": "C122 2.17, C130 2.17, Si95 2.65", "C126": "H128 1.09, H129 1.09, H127 1.09, H119 1.09"}, "bader_charges_e": {"Si95": 1.89, "H119": -0.05, "In121": 0.96, "C126": 0.04}, "gap_eV": {"r²SCAN+rVV10": 2.79, "HSE06-D3(BJ)": 3.36}, "dipole_e_Å": -0.94}, {"state": "the surface after the step", "is": "a minimum", "lengths_Å": {"In121–Si95": 2.64}, "bonded_neighbours_Å": {"Si95": "C79 1.90, C83 1.90, C80 1.90, In121 2.64", "In121": "C130 2.17, C122 2.17, Si95 2.64"}, "bader_charges_e": {"Si95": 1.89, "In121": 0.95}, "gap_eV": {"r²SCAN+rVV10": 2.79, "HSE06-D3(BJ)": 3.36}, "band_edges_from_the_vacuum_eV": {"r²SCAN+rVV10": {"highest_filled": -5.97, "lowest_empty": -3.19}, "HSE06-D3(BJ)": {"highest_filled": -6.34, "lowest_empty": -2.98}}, "dipole_e_Å": -0.98}, {"state": "the leaving gas", "is": "a molecule of CH₄", "lengths_Å": {"H119–C126": 1.09}, "bonded_neighbours_Å": {"H119": "C126 1.09", "C126": "H128 1.09, H119 1.09, H127 1.09, H129 1.09"}, "bader_charges_e": {"H119": -0.01, "C126": -0.02}, "homo_lumo_gap_eV": {"r²SCAN+rVV10": 9.68, "HSE06-D3(BJ)": 10.16}}]}, "structures": {"about": "Positions in Å of the reacting groups and the atoms that hold them, with the vacuum along +z. The slab is periodic in its plane, so two bonded atoms may be printed a cell apart. The minima and saddles are r²SCAN+rVV10's.", "the path's start": "C79 4.44 4.61 14.65; C80 4.44 7.69 14.65; C83 7.10 6.15 14.65; Si95 5.33 6.15 15.25; H119 5.33 6.15 16.76; In121 5.45 6.06 19.28; C122 5.06 8.19 19.43; H123 5.91 8.79 19.08; H124 4.90 8.43 20.49; H125 4.17 8.48 18.88; C126 7.50 5.35 19.43; H127 7.60 4.30 19.14; H128 7.81 5.43 20.48; H129 8.19 5.95 18.84; C130 3.82 4.63 19.43; H131 3.77 4.29 20.47; H132 2.86 5.08 19.17; H133 3.99 3.76 18.80", "the saddle": "C79 4.44 4.62 14.67; C80 4.44 7.69 14.67; C83 7.10 6.15 14.69; Si95 5.32 6.15 15.40; H119 5.89 5.99 17.28; In121 4.42 6.42 18.48; C122 4.42 8.48 19.12; H123 5.42 8.90 19.02; H124 4.12 8.48 20.17; H125 3.71 9.08 18.55; C126 6.67 5.70 18.66; H127 6.75 4.61 18.60; H128 6.63 5.99 19.72; H129 7.57 6.17 18.25; C130 3.42 4.64 19.14; H131 3.63 4.54 20.21; H132 2.34 4.70 19.00; H133 3.80 3.77 18.61", "the path's end": "C79 4.44 4.61 14.65; C80 4.44 7.69 14.65; C83 7.10 6.15 14.65; Si95 5.33 6.15 15.35; H119 8.23 6.33 18.88; In121 5.28 6.17 17.99; C122 5.61 7.97 19.17; H123 6.48 8.52 18.81; H124 5.76 7.69 20.21; H125 4.74 8.62 19.09; C126 8.37 5.51 19.58; H127 7.81 4.64 19.27; H128 8.04 5.82 20.57; H129 9.43 5.26 19.62; C130 4.76 4.42 19.18; H131 4.74 4.69 20.23; H132 3.79 4.02 18.88; H133 5.50 3.63 19.04"}, "run_times": ["search for the step's paths with the learned potential PET-MAD and D3(BJ) (133 atoms): 2,248 s on 16 vCPUs (AMD EPYC).", "first guesses at the step's saddles with the learned potential PET-MAD and D3(BJ) (133 atoms): 445 s on 16 vCPUs (AMD EPYC).", "searches for saddles and their ends with a learned potential, and not DFT, 3 runs (133 atoms): 14 to 73 s each on one shared H100.", "relaxations with a learned potential, and not DFT, 2 runs (128 to 133 atoms): 17 to 19 s each on one shared H100.", "checks of the proposed structures with the learned potential PET-MAD and D3(BJ), 2 runs (133 atoms): 36 to 57 s each on 8 vCPUs (Intel Xeon).", "search for the lowest product with the learned potential PET-MAD and D3(BJ) (133 atoms): 276 s on 16 vCPUs (AMD EPYC).", "single points of a molecule or a capped cluster in HSE06-D3(BJ), ωB97M-V, r²SCAN+rVV10, in a triple-zeta basis, in PySCF, 7 runs (5 to 27 atoms): 13 to 303 s each on 8 vCPUs (AMD EPYC, Intel Xeon).", "CCSD(T) of a molecule or a capped cluster in a triple-zeta basis, with MP2 in a quadruple-zeta one, in PySCF, 3 runs (5 to 14 atoms): 12 to 84 s each on 8 vCPUs (AMD EPYC, Intel Xeon).", "CCSD(T) of a molecule or a capped cluster in a triple-zeta basis, with MP2 in a quadruple-zeta one, in PySCF, 4 runs (22 to 27 atoms): 487 to 1,282 s each on 16 vCPUs (AMD EPYC, Intel Xeon)."]}